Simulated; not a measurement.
{"formula": "Ba2CdB6O12", "space_group": "R-3", "property": "quasiparticle band gap", "method": {"name": "G₀W₀ from r²SCAN, without phonons or spin–orbit coupling, but for the values that name the coupling", "program": "dft", "known_error": "In our tests on 11 crystals to which it gave over 7 eV, G₀W₀ from r²SCAN missed the measured band gap by 0.45 eV on average and by up to 0.9, and was too wide in all five oxides and too narrow in three of four fluorides."}, "notes": ["For the gap with spin–orbit coupling, each band edge is moved as the coupling moves it in r²SCAN.", "Excitons absorb light below this gap: by some tens of meV in a covalent semiconductor, by up to several tenths of an eV in an oxide, and by 1 to 4 eV where molecular ions or separate groups, such as NO₂⁻ or VO₄³⁻, hold them.", "The DFT code gives the quasiparticle levels, and our own scripts extrapolate them in plane waves and k-points and interpolate them onto a denser mesh of k-points.", "Coordinates of k are in the reciprocal axes of the conventional cell."], "values": {"band_gap_eV": 7.37, "gap_type": "indirect", "valence_top_at": "zone-boundary point k = (0, 0.5, 1)", "conduction_bottom_at": "Γ", "least_direct_gap_eV": 7.93, "least_direct_gap_at": "Γ", "numerical_error_eV": 0.09, "quasiparticle_weight_at_valence_top": 0.8, "quasiparticle_weight_at_conduction_bottom": 0.86, "gap_between_the_same_states_in_r²SCAN_eV": 5.14, "gap_between_the_same_states_with_bare_exchange_eV": 14.7, "band_gap_with_spin_orbit_eV": 7.37, "least_direct_gap_with_spin_orbit_eV": 7.92}, "measured": ["Measured: band gap 4.59 eV (powder, UV-vis-NIR diffuse reflectance)."], "structure": {"cell": {"a": 7.161, "c": 17.268}, "sites": [["Ba", "6c", 0, 0, 0.2092], ["Cd", "3a", 0, 0, 0], ["B", "18f", 0.0478, 0.2187, 0.5861], ["O", "18f", 0.0008, 0.2488, 0.9141], ["O", "18f", 0.0455, 0.211, 0.4119]], "relaxed_in": "r²SCAN", "starting_structure": "a calculated one from the Materials Project"}, "ground_state": {"method": "r²SCAN", "program": "dft", "energy_above_hull_meV_per_atom": 0, "band_gap_eV": 5.14, "magnetic_order": "none"}, "notes_on_the_results": {"notes": ["On 27 k-points, with the screening and the empty bands cut off at 100 eV, G₀W₀'s gap is an unconverged 6.87 eV. Extrapolating the mesh, from 8 and 27 points, changes that by −0.01 eV. Extrapolating the basis, by runs with harder PAW files and cutoffs of up to 260 eV on a coarser mesh, and by a remainder that is fitted to higher cutoffs in small cells, changes it by +0.51 eV. The numerical error is about ±0.09 eV, mostly from the basis.", "Spin–orbit coupling changes r²SCAN's gap by under 0.02 eV."]}, "run_times": {"this_property": ["G₀W₀@r²SCAN quasiparticle energies with their ground state, 4 runs (21 atoms): from 16 s (4 k-points, 645 bands, 100 eV screening cutoff) to 74 s (4 k-points, 1,295 bands, 165 eV screening cutoff) on 4 vCPUs (Intel Xeon), summing to 2.5 min.", "G₀W₀@r²SCAN quasiparticle energies with their ground state, 2 runs (21 atoms): 21 s (3×3×3 k-mesh, 645 bands, 100 eV screening cutoff) and 44 s (4 k-points, 2,498 bands, 260 eV screening cutoff) on 16 vCPUs (Intel Xeon).", "r²SCAN single point with band energies, 2 runs (21 atoms, 50 k-points): 11 s (bands at 1 k-point) and 14 s (bands at 5 k-points) on 4 vCPUs (Intel Xeon).", "r²SCAN+SOC single point with band energies (21 atoms, 50 k-points, with a search for the band edges over many further k-points): 14 s on 16 vCPUs (AMD EPYC).", "Together these used 33 vCPU-minutes."]}}